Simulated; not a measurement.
{"material": "amorphous Hf₀.₆Al₀.₄O₁.₈ on InP", "family": "amorphous insulators on silicon, germanium and other cubic channels", "design": {"channel": "InP", "host": "Hf", "guest": "Al", "share": 0.4, "nitrogen": 0}, "what": "one periodic stack of amorphous Hf₀.₆Al₀.₄O₁.₈ and InP(001), with two interfaces", "formula": "Al22Hf33In48O111P40", "method": "A stack is periodic, with two abrupt interfaces on InP(001), and has no native oxide, interlayer, hydrogen or fixed charge. Both of the channel's faces end in In. The insulator has just enough extra anions to take the electrons of the faces' cut bonds. The insulator was melted and quenched between the faces by the learned potential PET-MAD, with every mass set to 25 u, under restraints that keep the channel whole, its back bonds free of anions, the anions apart and the film unpolarised. Then r²SCAN relaxed it for up to about eight steps at one k-point, with the channel's inner planes held, and lined up the two sides by the potentials at their atoms. The insulator's edges are medians over 6 cells of the glass alone, which PET-MAD quenched and r²SCAN relaxed. They are from PBE0 with 1/ε∞ of exact exchange, in one snapshot of PET-MAD's zero-point and 300 K vibrations. The channel's edges are HSE06's at r²SCAN's lattice, with the valence edge raised as spin–orbit coupling raises r²SCAN's. The code is our DFT code, but for the channel's lattice and spin–orbit shift and the glass's ε∞, which are VASP's.", "check_against_measurements": {"summary": "This method failed its check, against internal photoemission from one group on 12 channels and photoemission from seven groups on silicon. Between channels, a change in the insulator's conduction edge over the channel's valence edge was 0.68 eV off (root mean square), where 0.5 was allowed and predicting no change gives 0.70. A change of insulator was 0.69 eV off for electrons, against 0.64, and 0.87 for holes, against 0.92. Without silica, both were about twice as far off as predicting no change. Against internal photoemission, the conduction edges of insulators other than silica lay 0.5 eV too low on silicon, on average, and 0.5 eV too high on germanium. Barriers for holes were 0.7 eV too high on average, and Al₂O₃'s and HfO₂'s on silicon 0.9 to 2.3 eV too high. Nine of the alloy channels weren't compared, SiGe among them. The channel's gap, which the barrier for electrons subtracts, is unchecked, as are the density, the permittivity and the bonds.", "properties": {}}, "caveats": ["The potential feels no long-range field, and it sets where the ions near the interface end up, and so the interface's dipole. Melting eight pairs again in r²SCAN moved their mean barriers by up to 0.7 eV, and the standard errors leave that out.", "A stack has a gap if r²SCAN gives it over 0.3 eV at its one k-point. The others are averaged in, and the mean is unsound if they are the majority.", "By our own rule, a cell is partly crystallised if its cations' strongest Bragg peak is over half a perfect crystal's. Glassy ones have 0.15 to 0.4 of it, and some lie between.", "The hybrid's gaps of these glasses can miss those of real films by about 2 eV either way. Silica's is 9.9 eV against a measured 8.9 (Afanas'ev and Stesmans, 2000)."], "this_stack": {"electron_barrier_ev": 2.902, "hole_barrier_ev": 2.351, "r2scan_gap_at_one_k_point_ev": 1.859}, "mean_of_all_stacks": {"electron_barrier_ev": 2.745, "hole_barrier_ev": 2.508, "percent_with_a_gap": 100.0}, "partly_crystallised": false, "strongest_bragg_peak_of_the_cations": 0.218, "mean_atom_of_the_channel_faces": {"bonds_to_insulator_anions": 2.375, "bonds_to_insulator_cations": 0.312, "bonds_along_the_face": 0.0, "share_with_under_four_bonds": 0.0}, "largest_force_left_ev_angstrom": 0.058, "quench_ps": 13.8, "structure_from_learned_potential": {"lattice_angstrom": [[11.81, 0.0, 0.0], [0.0, 11.81, 0.0], [0.0, 0.0, 32.134]], "sites_fractional": [["In", 0.0224, 0.0222, 0.4563], ["In", 0.2593, 0.255, 0.4573], ["In", 0.9942, 0.4915, 0.4607], ["In", 0.2884, 0.7991, 0.462], ["In", 0.5123, 0.0141, 0.4562], ["In", 0.7281, 0.2547, 0.4579], ["In", 0.4663, 0.4887, 0.4598], ["In", 0.7805, 0.7817, 0.4609], ["P", 0.1254, 0.3793, 0.4133], ["P", 0.381, 0.1308, 0.4116], ["P", 0.1399, 0.8875, 0.4126], ["P", 0.3714, 0.6389, 0.4157], ["P", 0.6119, 0.385, 0.4126], ["P", 0.8737, 0.1385, 0.4157], ["P", 0.6322, 0.8767, 0.4147], ["P", 0.8838, 0.6354, 0.4161], ["In", 0.001, 0.2544, 0.3678], ["In", 0.2566, 0.0077, 0.3655], ["In", 0.0087, 0.7576, 0.3688], ["In", 0.2499, 0.5065, 0.3684], ["In", 0.5036, 0.2537, 0.3656], ["In", 0.756, 0.0061, 0.3686], ["In", 0.5041, 0.7517, 0.3681], ["In", 0.7533, 0.5067, 0.3699], ["P", 0.125, 0.125, 0.3216], ["P", 0.375, 0.375, 0.3216], ["P", 0.125, 0.625, 0.3216], ["P", 0.375, 0.875, 0.3216], ["P", 0.625, 0.125, 0.3216], ["P", 0.875, 0.375, 0.3216], ["P", 0.625, 0.625, 0.3216], ["P", 0.875, 0.875, 0.3216], ["In", 0.0, 0.0, 0.2756], ["In", 0.25, 0.25, 0.2756], ["In", 0.0, 0.5, 0.2756], ["In", 0.25, 0.75, 0.2756], ["In", 0.5, 0.0, 0.2756], ["In", 0.75, 0.25, 0.2756], ["In", 0.5, 0.5, 0.2756], ["In", 0.75, 0.75, 0.2756], ["P", 0.125, 0.375, 0.2297], ["P", 0.375, 0.125, 0.2297], ["P", 0.125, 0.875, 0.2297], ["P", 0.375, 0.625, 0.2297], ["P", 0.625, 0.375, 0.2297], ["P", 0.875, 0.125, 0.2297], ["P", 0.625, 0.875, 0.2297], ["P", 0.875, 0.625, 0.2297], ["In", 0.0, 0.25, 0.1838], ["In", 0.25, 0.0, 0.1838], ["In", 0.0, 0.75, 0.1838], ["In", 0.25, 0.5, 0.1838], ["In", 0.5, 0.25, 0.1838], ["In", 0.75, 0.0, 0.1838], ["In", 0.5, 0.75, 0.1838], ["In", 0.75, 0.5, 0.1838], ["P", 0.125, 0.125, 0.1378], ["P", 0.375, 0.375, 0.1378], ["P", 0.125, 0.625, 0.1378], ["P", 0.375, 0.875, 0.1378], ["P", 0.625, 0.125, 0.1378], ["P", 0.875, 0.375, 0.1378], ["P", 0.625, 0.625, 0.1378], ["P", 0.875, 0.875, 0.1378], ["In", 0.0018, 0.9978, 0.0923], ["In", 0.2526, 0.2482, 0.0911], ["In", 0.004, 0.4934, 0.0896], ["In", 0.2557, 0.7432, 0.0931], ["In", 0.5087, 0.9918, 0.0935], ["In", 0.757, 0.2456, 0.0899], ["In", 0.5093, 0.4906, 0.0895], ["In", 0.7557, 0.7417, 0.0921], ["P", 0.1234, 0.3621, 0.0398], ["P", 0.3886, 0.1215, 0.0501], ["P", 0.1253, 0.8645, 0.0498], ["P", 0.3835, 0.6249, 0.0467], ["P", 0.6331, 0.3602, 0.0409], ["P", 0.8805, 0.1163, 0.0424], ["P", 0.6254, 0.8604, 0.0477], ["P", 0.8805, 0.6198, 0.0425], ["In", 0.0346, 0.1973, 0.9943], ["In", 0.2707, 0.9808, 0.0126], ["In", 0.995, 0.7621, 0.9997], ["In", 0.2753, 0.483, 0.0056], ["In", 0.5096, 0.2212, 0.9955], ["In", 0.7537, 0.9749, 0.0017], ["In", 0.509, 0.7388, 0.9961], ["In", 0.7472, 0.5015, 0.9979], ["Hf", 0.3066, 0.355, 0.5517], ["O", 0.6954, 0.1119, 0.7258], ["O", 0.957, 0.3328, 0.6299], ["O", 0.4219, 0.2944, 0.8668], ["Al", 0.1662, 0.9048, 0.7667], ["O", 0.9943, 0.833, 0.5727], ["O", 0.2796, 0.894, 0.8163], ["O", 0.3124, 0.6718, 0.6705], ["Hf", 0.6646, 0.1533, 0.5474], ["O", 0.0477, 0.8998, 0.7242], ["O", 0.054, 0.7431, 0.6555], ["O", 0.4067, 0.113, 0.8194], ["O", 0.5941, 0.5478, 0.6928], ["Al", 0.0359, 0.3614, 0.679], ["O", 0.5229, 0.7739, 0.5677], ["Hf", 0.4043, 0.9685, 0.7857], ["Hf", 0.7393, 0.4685, 0.5268], ["O", 0.6247, 0.2338, 0.7991], ["O", 0.4382, 0.625, 0.734], ["O", 0.8059, 0.0823, 0.5275], ["O", 0.9312, 0.3299, 0.8838], ["Al", 0.5055, 0.0897, 0.6173], ["O", 0.3579, 0.634, 0.5225], ["O", 0.6812, 0.8827, 0.9475], ["O", 0.2544, 0.9573, 0.5527], ["O", 0.0662, 0.9352, 0.8137], ["O", 0.1252, 0.5981, 0.7036], ["O", 0.5216, 0.4256, 0.7903], ["O", 0.8004, 0.1638, 0.8441], ["Hf", 0.1707, 0.6163, 0.6397], ["O", 0.885, 0.566, 0.8571], ["O", 0.5877, 0.5442, 0.5021], ["Hf", 0.5486, 0.1964, 0.7063], ["O", 0.219, 0.3041, 0.9013], ["O", 0.0747, 0.672, 0.9542], ["O", 0.481, 0.5646, 0.6195], ["Hf", 0.479, 0.4494, 0.7303], ["O", 0.6247, 0.61, 0.9737], ["O", 0.6452, 0.8901, 0.8681], ["O", 0.0694, 0.5223, 0.5172], ["O", 0.2011, 0.7395, 0.5865], ["O", 0.4657, 0.4271, 0.5585], ["O", 0.1658, 0.0823, 0.9761], ["O", 0.7671, 0.797, 0.5272], ["Al", 0.6729, 0.8634, 0.8158], ["Al", 0.9149, 0.172, 0.8831], ["O", 0.7369, 0.9666, 0.7833], ["Hf", 0.2672, 0.6301, 0.7373], ["O", 0.9484, 0.1134, 0.7615], ["O", 0.7439, 0.519, 0.7626], ["O", 0.5089, 0.4687, 0.9111], ["O", 0.641, 0.1016, 0.9709], ["O", 0.3059, 0.9084, 0.7382], ["Hf", 0.0202, 0.7285, 0.7193], ["O", 0.6818, 0.5995, 0.5675], ["Al", 0.0525, 0.0806, 0.8005], ["Hf", 0.8796, 0.936, 0.5378], ["Hf", 0.1777, 0.6368, 0.9114], ["O", 0.1332, 0.3043, 0.5539], ["O", 0.2411, 0.3245, 0.8094], ["O", 0.5402, 0.0316, 0.5631], ["Al", 0.805, 0.6913, 0.8623], ["Al", 0.9716, 0.7302, 0.6104], ["O", 0.8627, 0.4159, 0.5679], ["O", 0.3051, 0.453, 0.7347], ["O", 0.776, 0.1832, 0.6016], ["O", 0.029, 0.5995, 0.5941], ["O", 0.694, 0.7629, 0.7328], ["O", 0.9434, 0.6645, 0.7749], ["O", 0.3339, 0.3969, 0.488], ["Hf", 0.6991, 0.7634, 0.5857], ["O", 0.9022, 0.8935, 0.9734], ["Hf", 0.4913, 0.6774, 0.6736], ["O", 0.8516, 0.6554, 0.7038], ["O", 0.1607, 0.0663, 0.7628], ["O", 0.3176, 0.1955, 0.5271], ["Hf", 0.4152, 0.2865, 0.8058], ["Al", 0.9463, 0.378, 0.7596], ["O", 0.0141, 0.1703, 0.9284], ["Hf", 0.7847, 0.1378, 0.7789], ["O", 0.7595, 0.9065, 0.6822], ["O", 0.8311, 0.0466, 0.9086], ["O", 0.0821, 0.365, 0.7357], ["O", 0.416, 0.2038, 0.9399], ["O", 0.1158, 0.5064, 0.8737], ["O", 0.3984, 0.3714, 0.9861], ["O", 0.9008, 0.9024, 0.4763], ["O", 0.8318, 0.4356, 0.4778], ["O", 0.4664, 0.9784, 0.9075], ["O", 0.6788, 0.6578, 0.8903], ["O", 0.1062, 0.7206, 0.8576], ["O", 0.2263, 0.5001, 0.5797], ["Hf", 0.3756, 0.3763, 0.9232], ["O", 0.4859, 0.0391, 0.7309], ["Hf", 0.5139, 0.3812, 0.6182], ["Al", 0.8279, 0.4382, 0.8802], ["Al", 0.6721, 0.2426, 0.8508], ["O", 0.4138, 0.9605, 0.6205], ["O", 0.0378, 0.1668, 0.8451], ["Al", 0.1339, 0.8638, 0.5521], ["O", 0.2765, 0.5227, 0.9401], ["O", 0.2179, 0.0369, 0.6775], ["O", 0.0152, 0.4216, 0.8067], ["O", 0.7714, 0.9347, 0.5928], ["O", 0.1607, 0.7526, 0.7592], ["O", 0.7573, 0.4671, 0.9292], ["Al", 0.7584, 0.754, 0.6773], ["Hf", 0.1938, 0.6272, 0.539], ["O", 0.3435, 0.3112, 0.6123], ["O", 0.1104, 0.2267, 0.6807], ["O", 0.5432, 0.8768, 0.787], ["O", 0.2416, 0.0422, 0.8898], ["Hf", 0.0606, 0.0675, 0.7061], ["O", 0.6826, 0.3129, 0.5252], ["Hf", 0.0424, 0.4274, 0.5841], ["O", 0.9304, 0.0685, 0.6671], ["O", 0.6343, 0.7351, 0.6448], ["Al", 0.7866, 0.6663, 0.7625], ["O", 0.049, 0.9934, 0.5295], ["O", 0.1854, 0.5533, 0.788], ["Hf", 0.1636, 0.8826, 0.8627], ["O", 0.1609, 0.7751, 0.507], ["O", 0.4151, 0.8997, 0.4931], ["Hf", 0.6553, 0.0294, 0.9143], ["O", 0.8227, 0.3089, 0.7753], ["O", 0.5882, 0.1576, 0.8822], ["Hf", 0.2489, 0.1953, 0.6477], ["Hf", 0.0413, 0.5921, 0.8218], ["Al", 0.1259, 0.0711, 0.9238], ["O", 0.4976, 0.8457, 0.6935], ["Hf", 0.3774, 0.9696, 0.6847], ["Al", 0.1903, 0.4111, 0.7684], ["Al", 0.6834, 0.3852, 0.7871], ["O", 0.6451, 0.3487, 0.7272], ["O", 0.7488, 0.733, 0.8127], ["O", 0.8318, 0.7312, 0.6252], ["O", 0.7148, 0.3876, 0.8471], ["O", 0.903, 0.4069, 0.7053], ["O", 0.4971, 0.7523, 0.9283], ["O", 0.3721, 0.8693, 0.9808], ["Hf", 0.1708, 0.1208, 0.5417], ["O", 0.4314, 0.2597, 0.7442], ["O", 0.174, 0.1275, 0.6027], ["Hf", 0.4208, 0.9117, 0.5584], ["O", 0.5521, 0.2247, 0.5955], ["O", 0.8657, 0.8014, 0.8882], ["O", 0.1215, 0.4486, 0.6449], ["Al", 0.8185, 0.3244, 0.6108], ["O", 0.484, 0.3481, 0.6767], ["Al", 0.6256, 0.5468, 0.923], ["Hf", 0.6378, 0.9284, 0.728], ["Al", 0.392, 0.8572, 0.9271], ["Hf", 0.7421, 0.4647, 0.6982], ["Hf", 0.104, 0.3357, 0.8604], ["Hf", 0.3986, 0.1245, 0.8869], ["Hf", 0.7826, 0.0411, 0.6418], ["Al", 0.6318, 0.7891, 0.9094], ["O", 0.4145, 0.1375, 0.6631], ["O", 0.0514, 0.9469, 0.9068], ["O", 0.7065, 0.394, 0.6389], ["O", 0.1307, 0.1487, 0.4791], ["O", 0.6149, 0.0756, 0.6553], ["O", 0.6103, 0.1342, 0.4859], ["Al", 0.9059, 0.914, 0.9183], ["O", 0.2701, 0.7923, 0.9044], ["Hf", 0.499, 0.5982, 0.5559]]}, "structure_after_r2scan": {"lattice_angstrom": [[11.81, 0.0, 0.0], [0.0, 11.81, 0.0], [0.0, 0.0, 32.134]], "sites_fractional": [["In", 0.0165, 0.0203, 0.4571], ["In", 0.2537, 0.253, 0.4582], ["In", 0.9873, 0.4869, 0.4613], ["In", 0.2837, 0.7981, 0.4628], ["In", 0.5081, 0.0134, 0.457], ["In", 0.7268, 0.2538, 0.4597], ["In", 0.4601, 0.4849, 0.4601], ["In", 0.7745, 0.7807, 0.4615], ["P", 0.1219, 0.3787, 0.4137], ["P", 0.3769, 0.1299, 0.4123], ["P", 0.1359, 0.8863, 0.4133], ["P", 0.3681, 0.6382, 0.4163], ["P", 0.6089, 0.3822, 0.4136], ["P", 0.8703, 0.1382, 0.4162], ["P", 0.6282, 0.8767, 0.4149], ["P", 0.8789, 0.6333, 0.417], ["In", 0.9993, 0.2526, 0.3679], ["In", 0.2541, 0.0053, 0.3659], ["In", 0.0061, 0.755, 0.3693], ["In", 0.2484, 0.5051, 0.3687], ["In", 0.5016, 0.2515, 0.3661], ["In", 0.7542, 0.0048, 0.3689], ["In", 0.5018, 0.7499, 0.3684], ["In", 0.7502, 0.5038, 0.3703], ["P", 0.125, 0.125, 0.3216], ["P", 0.375, 0.375, 0.3216], ["P", 0.125, 0.625, 0.3216], ["P", 0.375, 0.875, 0.3216], ["P", 0.625, 0.125, 0.3216], ["P", 0.875, 0.375, 0.3216], ["P", 0.625, 0.625, 0.3216], ["P", 0.875, 0.875, 0.3216], ["In", 0.0, 0.0, 0.2756], ["In", 0.25, 0.25, 0.2756], ["In", 0.0, 0.5, 0.2756], ["In", 0.25, 0.75, 0.2756], ["In", 0.5, 0.0, 0.2756], ["In", 0.75, 0.25, 0.2756], ["In", 0.5, 0.5, 0.2756], ["In", 0.75, 0.75, 0.2756], ["P", 0.125, 0.375, 0.2297], ["P", 0.375, 0.125, 0.2297], ["P", 0.125, 0.875, 0.2297], ["P", 0.375, 0.625, 0.2297], ["P", 0.625, 0.375, 0.2297], ["P", 0.875, 0.125, 0.2297], ["P", 0.625, 0.875, 0.2297], ["P", 0.875, 0.625, 0.2297], ["In", 0.0, 0.25, 0.1838], ["In", 0.25, 0.0, 0.1838], ["In", 0.0, 0.75, 0.1838], ["In", 0.25, 0.5, 0.1838], ["In", 0.5, 0.25, 0.1838], ["In", 0.75, 0.0, 0.1838], ["In", 0.5, 0.75, 0.1838], ["In", 0.75, 0.5, 0.1838], ["P", 0.125, 0.125, 0.1378], ["P", 0.375, 0.375, 0.1378], ["P", 0.125, 0.625, 0.1378], ["P", 0.375, 0.875, 0.1378], ["P", 0.625, 0.125, 0.1378], ["P", 0.875, 0.375, 0.1378], ["P", 0.625, 0.625, 0.1378], ["P", 0.875, 0.875, 0.1378], ["In", 0.0003, 0.999, 0.092], ["In", 0.2508, 0.2495, 0.0908], ["In", 0.003, 0.4938, 0.0896], ["In", 0.2546, 0.744, 0.0932], ["In", 0.5074, 0.9927, 0.0935], ["In", 0.7567, 0.2456, 0.0898], ["In", 0.5086, 0.4908, 0.0894], ["In", 0.7546, 0.7425, 0.092], ["P", 0.1201, 0.3622, 0.0393], ["P", 0.386, 0.1217, 0.0501], ["P", 0.123, 0.8644, 0.0498], ["P", 0.382, 0.6253, 0.0468], ["P", 0.6305, 0.3588, 0.0409], ["P", 0.8781, 0.116, 0.0419], ["P", 0.6228, 0.8605, 0.0477], ["P", 0.8774, 0.6188, 0.0424], ["In", 0.0305, 0.1987, 0.9936], ["In", 0.2666, 0.9824, 0.0123], ["In", 0.9914, 0.7621, 0.0002], ["In", 0.273, 0.4837, 0.0056], ["In", 0.5052, 0.2212, 0.9952], ["In", 0.7498, 0.9748, 0.0012], ["In", 0.5063, 0.7399, 0.9962], ["In", 0.7433, 0.5006, 0.9975], ["Hf", 0.2978, 0.3547, 0.5524], ["O", 0.687, 0.1096, 0.7253], ["O", 0.9473, 0.3317, 0.6303], ["O", 0.4131, 0.292, 0.8668], ["Al", 0.158, 0.9027, 0.7669], ["O", 0.9856, 0.8323, 0.5732], ["O", 0.2714, 0.892, 0.8164], ["O", 0.3025, 0.6682, 0.6708], ["Hf", 0.6558, 0.1521, 0.5485], ["O", 0.0392, 0.8978, 0.7247], ["O", 0.0432, 0.7415, 0.6565], ["O", 0.3963, 0.1113, 0.8194], ["O", 0.5838, 0.5462, 0.6935], ["Al", 0.026, 0.3589, 0.6793], ["O", 0.5142, 0.7725, 0.5688], ["Hf", 0.3951, 0.9672, 0.7852], ["Hf", 0.7318, 0.4665, 0.527], ["O", 0.6194, 0.2278, 0.7985], ["O", 0.4279, 0.6229, 0.7343], ["O", 0.8, 0.0847, 0.5281], ["O", 0.9204, 0.3274, 0.884], ["Al", 0.4955, 0.0878, 0.6177], ["O", 0.3504, 0.6336, 0.5229], ["O", 0.6709, 0.8801, 0.9478], ["O", 0.2458, 0.9561, 0.5531], ["O", 0.0576, 0.9329, 0.8139], ["O", 0.1151, 0.5957, 0.7043], ["O", 0.5116, 0.4202, 0.7911], ["O", 0.7929, 0.1588, 0.8443], ["Hf", 0.1604, 0.6134, 0.6402], ["O", 0.8738, 0.5628, 0.8567], ["O", 0.5802, 0.5414, 0.5025], ["Hf", 0.5394, 0.1952, 0.7066], ["O", 0.2102, 0.3052, 0.9022], ["O", 0.07, 0.6724, 0.9543], ["O", 0.4721, 0.5632, 0.6199], ["Hf", 0.4698, 0.4471, 0.7311], ["O", 0.6179, 0.6069, 0.9747], ["O", 0.6385, 0.8878, 0.8678], ["O", 0.0599, 0.5211, 0.5182], ["O", 0.1901, 0.7378, 0.5868], ["O", 0.4574, 0.4261, 0.5593], ["O", 0.159, 0.0815, 0.976], ["O", 0.7582, 0.7979, 0.5278], ["Al", 0.6632, 0.8608, 0.8152], ["Al", 0.9074, 0.1694, 0.8831], ["O", 0.7274, 0.9644, 0.7832], ["Hf", 0.2575, 0.627, 0.7379], ["O", 0.9413, 0.1127, 0.7618], ["O", 0.7312, 0.5159, 0.7637], ["O", 0.5002, 0.4688, 0.9113], ["O", 0.6363, 0.1007, 0.9705], ["O", 0.2969, 0.9049, 0.7381], ["Hf", 0.0116, 0.7266, 0.72], ["O", 0.6742, 0.5989, 0.5678], ["Al", 0.0448, 0.0785, 0.8007], ["Hf", 0.871, 0.9367, 0.5382], ["Hf", 0.1701, 0.635, 0.9111], ["O", 0.1243, 0.3031, 0.5543], ["O", 0.2281, 0.3234, 0.811], ["O", 0.5314, 0.0296, 0.5635], ["Al", 0.7958, 0.6895, 0.8624], ["Al", 0.9622, 0.7297, 0.611], ["O", 0.8534, 0.4154, 0.5687], ["O", 0.2958, 0.4503, 0.7378], ["O", 0.7666, 0.1823, 0.6029], ["O", 0.0171, 0.5973, 0.596], ["O", 0.6861, 0.7615, 0.7334], ["O", 0.9314, 0.6627, 0.7745], ["O", 0.3261, 0.3965, 0.4888], ["Hf", 0.6899, 0.7628, 0.5862], ["O", 0.8956, 0.8904, 0.9735], ["Hf", 0.4812, 0.6743, 0.6739], ["O", 0.8338, 0.6424, 0.703], ["O", 0.1537, 0.0637, 0.7635], ["O", 0.31, 0.1944, 0.5282], ["Hf", 0.4006, 0.2848, 0.8061], ["Al", 0.9375, 0.3729, 0.7595], ["O", 0.0073, 0.169, 0.9282], ["Hf", 0.7756, 0.1346, 0.7786], ["O", 0.7498, 0.9028, 0.6821], ["O", 0.8252, 0.0428, 0.9093], ["O", 0.0734, 0.3642, 0.7355], ["O", 0.4105, 0.202, 0.9398], ["O", 0.1036, 0.5052, 0.8742], ["O", 0.3938, 0.3698, 0.9862], ["O", 0.8937, 0.9015, 0.477], ["O", 0.8259, 0.426, 0.4786], ["O", 0.4592, 0.975, 0.9078], ["O", 0.671, 0.6568, 0.8912], ["O", 0.0985, 0.7184, 0.8572], ["O", 0.2159, 0.5003, 0.5802], ["Hf", 0.3686, 0.3745, 0.9233], ["O", 0.4761, 0.0373, 0.7309], ["Hf", 0.5046, 0.3801, 0.619], ["Al", 0.8169, 0.4349, 0.8799], ["Al", 0.6645, 0.2375, 0.8503], ["O", 0.4035, 0.9585, 0.6206], ["O", 0.0303, 0.1635, 0.8456], ["Al", 0.1251, 0.863, 0.5525], ["O", 0.2686, 0.5211, 0.94], ["O", 0.209, 0.0365, 0.6783], ["O", 0.0093, 0.4186, 0.8062], ["O", 0.763, 0.9348, 0.5932], ["O", 0.1506, 0.7502, 0.7594], ["O", 0.7483, 0.4647, 0.9293], ["Al", 0.7477, 0.7501, 0.6774], ["Hf", 0.1861, 0.6269, 0.5389], ["O", 0.3338, 0.3106, 0.6128], ["O", 0.0989, 0.2238, 0.681], ["O", 0.5329, 0.875, 0.7873], ["O", 0.2349, 0.04, 0.89], ["Hf", 0.0514, 0.0658, 0.7067], ["O", 0.6727, 0.3129, 0.5279], ["Hf", 0.0324, 0.4263, 0.5844], ["O", 0.9191, 0.0666, 0.6689], ["O", 0.6241, 0.7327, 0.6452], ["Al", 0.7745, 0.6623, 0.763], ["O", 0.0409, 0.9933, 0.5301], ["O", 0.1748, 0.5532, 0.7891], ["Hf", 0.1559, 0.8802, 0.8626], ["O", 0.1533, 0.7751, 0.5072], ["O", 0.4095, 0.8994, 0.4939], ["Hf", 0.6494, 0.0269, 0.9142], ["O", 0.8141, 0.3062, 0.7759], ["O", 0.5803, 0.1527, 0.8816], ["Hf", 0.2388, 0.1948, 0.6483], ["Hf", 0.0307, 0.591, 0.8222], ["Al", 0.1191, 0.0695, 0.9235], ["O", 0.4884, 0.8435, 0.6937], ["Hf", 0.3677, 0.9679, 0.6847], ["Al", 0.1761, 0.4108, 0.7703], ["Al", 0.6734, 0.3805, 0.7867], ["O", 0.6354, 0.3478, 0.7278], ["O", 0.7388, 0.7304, 0.813], ["O", 0.8223, 0.7313, 0.6258], ["O", 0.7046, 0.3826, 0.8472], ["O", 0.8922, 0.4008, 0.7056], ["O", 0.4887, 0.7488, 0.9286], ["O", 0.3665, 0.8683, 0.9811], ["Hf", 0.1626, 0.1206, 0.5423], ["O", 0.423, 0.2557, 0.745], ["O", 0.1652, 0.1267, 0.6034], ["Hf", 0.4125, 0.9098, 0.5589], ["O", 0.5426, 0.2225, 0.5969], ["O", 0.8599, 0.7976, 0.8885], ["O", 0.1136, 0.445, 0.6455], ["Al", 0.8087, 0.3241, 0.6114], ["O", 0.4731, 0.3471, 0.6774], ["Al", 0.6171, 0.5458, 0.9235], ["Hf", 0.628, 0.9268, 0.7272], ["Al", 0.3841, 0.8544, 0.9273], ["Hf", 0.7344, 0.4673, 0.6985], ["Hf", 0.0947, 0.3344, 0.8615], ["Hf", 0.3925, 0.1214, 0.8867], ["Hf", 0.7726, 0.0396, 0.6426], ["Al", 0.6217, 0.7881, 0.9091], ["O", 0.4048, 0.1362, 0.6631], ["O", 0.045, 0.9447, 0.9071], ["O", 0.6964, 0.3931, 0.6394], ["O", 0.1242, 0.1478, 0.4796], ["O", 0.604, 0.0702, 0.6558], ["O", 0.6054, 0.1346, 0.4867], ["Al", 0.9003, 0.9102, 0.9185], ["O", 0.2629, 0.7897, 0.9043], ["Hf", 0.4923, 0.5965, 0.556]]}, "definitions": "The barrier for holes is the channel's valence edge less the insulator's, and that for electrons is the insulator's conduction edge less the channel's. By our own rule, the glass's valence edge passes over one filled level for every 20 anions, which in oxides usually puts it 0.2 to 0.7 eV under the highest, and with nitrogen can put it further. Its conduction edge passes over up to as many empty levels that are spread over fewer than ten atoms.", "run_times": ["r²SCAN and HSE06 on the channel's crystal in our DFT code (8 atoms): 28 s on 16 vCPUs (AMD EPYC).", "melt, quench and vibrations of the glass with PET-MAD, 6 runs (112 atoms): 1,629 to 2,533 s each on 4 vCPUs (AMD EPYC).", "r²SCAN relaxation of the glass in our DFT code, 6 runs (112 atoms): 223 to 724 s each on 16 vCPUs (AMD EPYC, Intel Xeon).", "levels of the glass in our DFT code, once with HSE06 and twice with dielectric-dependent PBE0, 6 runs (112 atoms): 414 to 774 s each on 16 vCPUs (AMD EPYC, Intel Xeon).", "melt and quench of the insulator on the channel with PET-MAD, 10 runs (254 atoms): 1,169 to 1,698 s each on 16 vCPUs (AMD EPYC).", "r²SCAN relaxation of the stack in our DFT code, 10 runs (254 atoms): 246 to 497 s each on 16 vCPUs (AMD EPYC, Intel Xeon)."]}